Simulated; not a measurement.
{"series": "on α-cristobalite SiO₂(101) with 4.9 single silanols per nm²: first NiL₂ binds at O–H and loses L as HL; and in this step NH₃ replaces the grafted group's L with NH₂, releasing HL", "what_changes": "the ligand L", "about": "These values are gathered from the members' own records, and the series may have further members that aren't given here. A pair of members is compared in the methods that have both. The methods disagree on it if two put it in opposite orders, each by more than any stated margin, and it's otherwise too close to tell if one is within that margin. Signs are counted likewise. A percentage is null where the mean size is within the margin. Agreement between methods doesn't show that they're right.", "quantities": [{"quantity": "the barrier from the lowest earlier minimum on the surface to the saddle, in eV", "methods_and_checks": ["Plane-wave PAW DFT on slabs in the DFT code, with no zero-point terms. A learned potential proposed the structures, r²SCAN+rVV10 converged them, and any other method is a single point on those. This sort of step missed our check against measurements. Against 4 measured apparent activation energies, of silanes with silica's OH and of water with Al–CH₃, with zero-point terms added, r²SCAN+rVV10 was off by 0.27 eV on average (31% of their mean size), and too low in 2. On the same structures the error was 0.26 eV (30%) in HSE06-D3(BJ), 0.28 eV (33%) in rev-vdW-DF2, 0.48 eV (56%) in RPBE. Of 5 differences over 0.3 eV between those cases, r²SCAN+rVV10 had the right sign in 3, and was off by 0.45 eV (55%) on average. One reference was measured in supercritical CO₂, and one is our slope through two measured rates. No barrier of a metal precursor, or on a nitride, was checked. As a rough test of energies, one molecule's ligand exchanges in r²SCAN+rVV10 released this share of a whole cycle's measured heat, which includes the film's condensation: 72% for Al₂O₃. RPBE has no dispersion term, so can put a state that dispersion binds, as it does a large adsorbed molecule, far too high. The methods' agreement is therefore also counted without it."], "members": [{"member": "Cp", "note": "Its own record lists a doubt.", "r²SCAN+rVV10": 2.07, "HSE06-D3(BJ)": 2.12, "rev-vdW-DF2": 2.15, "RPBE": 2.24, "ωB97M-V": 2.27}, {"member": "acac", "note": "No saddle was found, and the barrier is unknown."}, {"member": "iPr-amd", "note": "Its own record lists a doubt. Its path was built on a form of the surface that lies above the prepared one, by 0.19 eV in r²SCAN+rVV10. Its path starts with a bond already parted, so its barrier may be only a later part's.", "r²SCAN+rVV10": 1.0, "HSE06-D3(BJ)": 0.94, "rev-vdW-DF2": 0.93, "RPBE": 0.72, "ωB97M-V": 1.08}], "agreement": {"margin": 0.03, "all methods but RPBE": {"on_each_member's_sign": {"agree": 2, "disagree": 0}, "on_each_pair's_order": {"agree": 1, "disagree": 0}}, "all methods": {"on_each_member's_sign": {"agree": 2, "disagree": 0}, "on_each_pair's_order": {"agree": 1, "disagree": 0}}, "HSE06-D3(BJ) against r²SCAN+rVV10": {"on_each_member's_sign": {"agree": 2, "disagree": 0}, "on_each_pair's_order": {"agree": 1, "disagree": 0}, "mean_difference": -0.005, "mean_absolute_difference_as_percent_of_the_mean_size": 3.6, "mean_absolute_difference_in_changes_between_members_as_percent_of_their_mean_size": 10.3}, "rev-vdW-DF2 against r²SCAN+rVV10": {"on_each_member's_sign": {"agree": 2, "disagree": 0}, "on_each_pair's_order": {"agree": 1, "disagree": 0}, "mean_difference": 0.005, "mean_absolute_difference_as_percent_of_the_mean_size": 4.9, "mean_absolute_difference_in_changes_between_members_as_percent_of_their_mean_size": 14.0}, "ωB97M-V against r²SCAN+rVV10": {"on_each_member's_sign": {"agree": 2, "disagree": 0}, "on_each_pair's_order": {"agree": 1, "disagree": 0}, "mean_difference": 0.14, "mean_absolute_difference_as_percent_of_the_mean_size": 9.1, "mean_absolute_difference_in_changes_between_members_as_percent_of_their_mean_size": 11.2}, "RPBE against r²SCAN+rVV10": {"on_each_member's_sign": {"agree": 2, "disagree": 0}, "on_each_pair's_order": {"agree": 1, "disagree": 0}, "mean_difference": -0.055, "mean_absolute_difference_as_percent_of_the_mean_size": 14.7, "mean_absolute_difference_in_changes_between_members_as_percent_of_their_mean_size": 42.1}}}, {"quantity": "the saddle's energy from the gas, in eV", "methods_and_checks": ["Plane-wave PAW DFT on slabs in the DFT code, with no zero-point terms. A learned potential proposed the structures, r²SCAN+rVV10 converged them, and any other method is a single point on those. This sort of step missed our check against measurements. Against 4 measured apparent activation energies, of silanes with silica's OH and of water with Al–CH₃, with zero-point terms added, r²SCAN+rVV10 was off by 0.27 eV on average (31% of their mean size), and too low in 2. On the same structures the error was 0.26 eV (30%) in HSE06-D3(BJ), 0.28 eV (33%) in rev-vdW-DF2, 0.48 eV (56%) in RPBE. Of 5 differences over 0.3 eV between those cases, r²SCAN+rVV10 had the right sign in 3, and was off by 0.45 eV (55%) on average. One reference was measured in supercritical CO₂, and one is our slope through two measured rates. No barrier of a metal precursor, or on a nitride, was checked. As a rough test of energies, one molecule's ligand exchanges in r²SCAN+rVV10 released this share of a whole cycle's measured heat, which includes the film's condensation: 72% for Al₂O₃. RPBE has no dispersion term, so can put a state that dispersion binds, as it does a large adsorbed molecule, far too high. The methods' agreement is therefore also counted without it."], "members": [{"member": "Cp", "note": "Its own record lists a doubt.", "r²SCAN+rVV10": 1.02, "HSE06-D3(BJ)": 1.09, "rev-vdW-DF2": 1.26, "RPBE": 1.81, "ωB97M-V": 1.22}, {"member": "acac", "note": "No saddle was found, and the barrier is unknown."}, {"member": "iPr-amd", "note": "Its own record lists a doubt. Its path was built on a form of the surface that lies above the prepared one, by 0.19 eV in r²SCAN+rVV10. Its path starts with a bond already parted, so its barrier may be only a later part's.", "r²SCAN+rVV10": -0.11, "HSE06-D3(BJ)": 0.13, "rev-vdW-DF2": -0.65, "RPBE": -0.04, "ωB97M-V": 0.17}], "agreement": {"margin": 0.03, "all methods but RPBE": {"on_each_member's_sign": {"agree": 1, "disagree": 1}, "on_each_pair's_order": {"agree": 1, "disagree": 0}}, "all methods": {"on_each_member's_sign": {"agree": 1, "disagree": 1}, "on_each_pair's_order": {"agree": 1, "disagree": 0}}, "HSE06-D3(BJ) against r²SCAN+rVV10": {"on_each_member's_sign": {"agree": 1, "disagree": 1}, "on_each_pair's_order": {"agree": 1, "disagree": 0}, "mean_difference": 0.155, "mean_absolute_difference_as_percent_of_the_mean_size": 27.4, "mean_absolute_difference_in_changes_between_members_as_percent_of_their_mean_size": 15.0}, "rev-vdW-DF2 against r²SCAN+rVV10": {"on_each_member's_sign": {"agree": 2, "disagree": 0}, "on_each_pair's_order": {"agree": 1, "disagree": 0}, "mean_difference": -0.15, "mean_absolute_difference_as_percent_of_the_mean_size": 69.0, "mean_absolute_difference_in_changes_between_members_as_percent_of_their_mean_size": 69.0}, "ωB97M-V against r²SCAN+rVV10": {"on_each_member's_sign": {"agree": 1, "disagree": 1}, "on_each_pair's_order": {"agree": 1, "disagree": 0}, "mean_difference": 0.24, "mean_absolute_difference_as_percent_of_the_mean_size": 42.5, "mean_absolute_difference_in_changes_between_members_as_percent_of_their_mean_size": 7.1}, "RPBE against r²SCAN+rVV10": {"on_each_member's_sign": {"agree": 2, "disagree": 0}, "on_each_pair's_order": {"agree": 1, "disagree": 0}, "mean_difference": 0.43, "mean_absolute_difference_as_percent_of_the_mean_size": 76.1, "mean_absolute_difference_in_changes_between_members_as_percent_of_their_mean_size": 63.7}}}, {"quantity": "the adsorption energy, in eV", "methods_and_checks": ["Plane-wave PAW DFT on slabs in the DFT code, with no zero-point terms. A learned potential proposed the structures, r²SCAN+rVV10 converged them, and any other method is a single point on those. This sort of step missed our check against measurements. Against 4 measured apparent activation energies, of silanes with silica's OH and of water with Al–CH₃, with zero-point terms added, r²SCAN+rVV10 was off by 0.27 eV on average (31% of their mean size), and too low in 2. On the same structures the error was 0.26 eV (30%) in HSE06-D3(BJ), 0.28 eV (33%) in rev-vdW-DF2, 0.48 eV (56%) in RPBE. Of 5 differences over 0.3 eV between those cases, r²SCAN+rVV10 had the right sign in 3, and was off by 0.45 eV (55%) on average. One reference was measured in supercritical CO₂, and one is our slope through two measured rates. No barrier of a metal precursor, or on a nitride, was checked. As a rough test of energies, one molecule's ligand exchanges in r²SCAN+rVV10 released this share of a whole cycle's measured heat, which includes the film's condensation: 72% for Al₂O₃. RPBE has no dispersion term, so can put a state that dispersion binds, as it does a large adsorbed molecule, far too high. The methods' agreement is therefore also counted without it."], "members": [{"member": "Cp", "note": "Its own record lists a doubt.", "r²SCAN+rVV10": -1.05, "HSE06-D3(BJ)": -1.02, "rev-vdW-DF2": -0.88, "RPBE": -0.43, "ωB97M-V": -1.05}, {"member": "acac", "note": "Its own record lists a doubt.", "r²SCAN+rVV10": -1.09, "HSE06-D3(BJ)": -0.83, "rev-vdW-DF2": -1.61, "RPBE": -0.83, "ωB97M-V": -0.88}, {"member": "iPr-amd", "note": "Its own record lists a doubt. Its path was built on a form of the surface that lies above the prepared one, by 0.19 eV in r²SCAN+rVV10. Its path starts with a bond already parted, so its barrier may be only a later part's.", "r²SCAN+rVV10": -1.11, "HSE06-D3(BJ)": -0.81, "rev-vdW-DF2": -1.57, "RPBE": -0.76, "ωB97M-V": -0.91}], "agreement": {"margin": 0.03, "all methods but RPBE": {"on_each_member's_sign": {"agree": 3, "disagree": 0}, "on_each_pair's_order": {"agree": 0, "disagree": 2, "too_close_to_tell": 1}}, "all methods": {"on_each_member's_sign": {"agree": 3, "disagree": 0}, "on_each_pair's_order": {"agree": 0, "disagree": 2, "too_close_to_tell": 1}}, "HSE06-D3(BJ) against r²SCAN+rVV10": {"on_each_member's_sign": {"agree": 3, "disagree": 0}, "on_each_pair's_order": {"agree": 0, "disagree": 2, "too_close_to_tell": 1}, "mean_difference": 0.197, "mean_absolute_difference_as_percent_of_the_mean_size": 18.2, "mean_absolute_difference_in_changes_between_members_as_percent_of_their_mean_size": 450.0}, "rev-vdW-DF2 against r²SCAN+rVV10": {"on_each_member's_sign": {"agree": 3, "disagree": 0}, "on_each_pair's_order": {"agree": 2, "disagree": 0, "too_close_to_tell": 1}, "mean_difference": -0.27, "mean_absolute_difference_as_percent_of_the_mean_size": 35.4, "mean_absolute_difference_in_changes_between_members_as_percent_of_their_mean_size": 1150.0}, "ωB97M-V against r²SCAN+rVV10": {"on_each_member's_sign": {"agree": 3, "disagree": 0}, "on_each_pair's_order": {"agree": 0, "disagree": 2, "too_close_to_tell": 1}, "mean_difference": 0.137, "mean_absolute_difference_as_percent_of_the_mean_size": 12.6, "mean_absolute_difference_in_changes_between_members_as_percent_of_their_mean_size": 350.0}, "RPBE against r²SCAN+rVV10": {"on_each_member's_sign": {"agree": 3, "disagree": 0}, "on_each_pair's_order": {"agree": 2, "disagree": 0, "too_close_to_tell": 1}, "mean_difference": 0.41, "mean_absolute_difference_as_percent_of_the_mean_size": 37.8, "mean_absolute_difference_in_changes_between_members_as_percent_of_their_mean_size": 600.0}}}, {"quantity": "the reaction energy, in eV", "methods_and_checks": ["Plane-wave PAW DFT on slabs in the DFT code, with no zero-point terms. A learned potential proposed the structures, r²SCAN+rVV10 converged them, and any other method is a single point on those. This sort of step missed our check against measurements. Against 4 measured apparent activation energies, of silanes with silica's OH and of water with Al–CH₃, with zero-point terms added, r²SCAN+rVV10 was off by 0.27 eV on average (31% of their mean size), and too low in 2. On the same structures the error was 0.26 eV (30%) in HSE06-D3(BJ), 0.28 eV (33%) in rev-vdW-DF2, 0.48 eV (56%) in RPBE. Of 5 differences over 0.3 eV between those cases, r²SCAN+rVV10 had the right sign in 3, and was off by 0.45 eV (55%) on average. One reference was measured in supercritical CO₂, and one is our slope through two measured rates. No barrier of a metal precursor, or on a nitride, was checked. As a rough test of energies, one molecule's ligand exchanges in r²SCAN+rVV10 released this share of a whole cycle's measured heat, which includes the film's condensation: 72% for Al₂O₃. RPBE has no dispersion term, so can put a state that dispersion binds, as it does a large adsorbed molecule, far too high. The methods' agreement is therefore also counted without it."], "members": [{"member": "Cp", "note": "Its own record lists a doubt.", "r²SCAN+rVV10": 1.16, "HSE06-D3(BJ)": 1.1, "rev-vdW-DF2": 1.22, "RPBE": 1.03, "ωB97M-V": 1.08}, {"member": "acac", "note": "Its own record lists a doubt.", "r²SCAN+rVV10": 1.45, "HSE06-D3(BJ)": 1.45, "rev-vdW-DF2": 1.06, "RPBE": 0.71, "ωB97M-V": 1.55}, {"member": "iPr-amd", "note": "Its value was withheld."}], "agreement": {"margin": 0.03, "all methods but RPBE": {"on_each_member's_sign": {"agree": 2, "disagree": 0}, "on_each_pair's_order": {"agree": 0, "disagree": 1}}, "all methods": {"on_each_member's_sign": {"agree": 2, "disagree": 0}, "on_each_pair's_order": {"agree": 0, "disagree": 1}}, "HSE06-D3(BJ) against r²SCAN+rVV10": {"on_each_member's_sign": {"agree": 2, "disagree": 0}, "on_each_pair's_order": {"agree": 1, "disagree": 0}, "mean_difference": -0.03, "mean_absolute_difference_as_percent_of_the_mean_size": 2.3, "mean_absolute_difference_in_changes_between_members_as_percent_of_their_mean_size": 20.7}, "rev-vdW-DF2 against r²SCAN+rVV10": {"on_each_member's_sign": {"agree": 2, "disagree": 0}, "on_each_pair's_order": {"agree": 0, "disagree": 1}, "mean_difference": -0.165, "mean_absolute_difference_as_percent_of_the_mean_size": 17.2, "mean_absolute_difference_in_changes_between_members_as_percent_of_their_mean_size": 155.2}, "ωB97M-V against r²SCAN+rVV10": {"on_each_member's_sign": {"agree": 2, "disagree": 0}, "on_each_pair's_order": {"agree": 1, "disagree": 0}, "mean_difference": 0.01, "mean_absolute_difference_as_percent_of_the_mean_size": 6.9, "mean_absolute_difference_in_changes_between_members_as_percent_of_their_mean_size": 62.1}, "RPBE against r²SCAN+rVV10": {"on_each_member's_sign": {"agree": 2, "disagree": 0}, "on_each_pair's_order": {"agree": 0, "disagree": 1}, "mean_difference": -0.435, "mean_absolute_difference_as_percent_of_the_mean_size": 33.3, "mean_absolute_difference_in_changes_between_members_as_percent_of_their_mean_size": 210.3}}}]}